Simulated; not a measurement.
{"formula": "Y6Ga2S", "space_group": "P2_1/c", "property": "magnetic ground state among collinear orders", "method": {"name": "r²SCAN", "program": "dft", "known_error": "On metals with no moment on V to Ni or in an f shell in our tests, it told rightly whether a magnet has a net moment or is an antiferromagnet in 4 of 7, gave moments to 7 of 18 that have no magnetic order, and made weak magnets' moments several times too large. Its competing phases and elements may have used any of our builds. Put on one zero, their energies agreed within 0.13 meV per atom in nine of ten, but about one magnetic run in fifty ended in another state."}, "notes": ["The moments are spins alone, and a site's is that within a sphere whose radius is about 0.4 of its atom's shortest bond.", "A label such as Y1 counts that element's sites, in the structure's order.", "The polarisation is averaged over about 0.1 eV.", "r²SCAN can give a metal moments that are too large, or that the real one lacks, and can choose the wrong order."], "caution": "Some of these results are doubtful; see the notes after them.", "values": {"magnetic_order": "ferromagnetic", "kind_of_order_is_decided_in_this_method": false, "net_moment_μB_per_formula_unit": 2.93, "magnetisation_T": 0.14, "site_moments_μB": {"Y1": [0.21, 0.17, 0.11], "Y2": [0.16, 0.13], "Y3": [0.16, 0.12, 0.09], "Ga": [0.0, -0.04]}, "spin_polarisation_at_fermi_level_percent": 28, "list_of_orders": [{"order": "parallel spins", "energy_meV_per_magnetic_atom": 0}, {"order": "parallel spins on Y1 and Y2 with the smaller Y2 opposed (0.2 μB on only 1/6 of the Y)", "energy_meV_per_magnetic_atom": 4.5}, {"order": "spins opposed in all of the Y3–Y3 pairs at 5.05 Å and all at 5.41 Å (0.2 μB on only 1/3 of the Y)", "energy_meV_per_magnetic_atom": 8.3}]}, "structure": {"cell": {"a": 6.463, "b": 7.726, "c": 11.81, "beta": 124.21}, "sites": [["Y", "4e", 0.0932, 0.1754, 0.4367], ["Y", "4e", 0.2766, 0.6847, 0.4349], ["Y", "4e", 0.3986, 0.039, 0.2613], ["Ga", "4e", 0.1966, 0.1155, 0.756], ["S", "2a", 0, 0, 0]], "relaxed_in": "r²SCAN", "starting_structure": "a calculated one from the Alexandria database"}, "ground_state": {"method": "r²SCAN", "program": "dft", "energy_above_hull_meV_per_atom": 18}, "notes_on_the_results": {"notes": ["By their coarse meshes of k-points, the list's energies can be several meV off.", "The magnetic order is undecided, since the lowest states are too close to rank with confidence. One of them has a net moment of 3.5 μB per formula unit, and the values are for another. The pairs that S bridges at over 140° are Y–S–Y at 5.41 to 5.56 Å (180°).", "This is the lowest state found from 63 collinear starts. The list's distances and energies, per magnetic atom, are from rougher runs with fewer k-points, on the structure relaxed from parallel spins. With the two compared states relaxed and with the full k-points, the best other state (spins opposed in all of the other Y1–Y2 pairs at 3.64 Å, all of Y3–Y3 at 5.05 Å and all at 5.41 Å) lies 8.6 meV per magnetic atom higher. Most of the moment lies outside the spheres of the atoms that count as magnetic, so these energies aren't couplings between those atoms' spins. The list leaves out further states, from +8.6 up. One rougher run, whose opposed spins are slight within the atomic spheres, ended 4.2 meV per magnetic atom above parallel spins, and isn't counted among the other states. So parallel spins may lead by less or not at all. The atoms that count as magnetic here are 11/12 of the Y.", "In its magnetic order, a distortion strains the crystal by up to 0.3% and shifts atoms by up to 0.06 Å, which is averaged out in the structure that is given. Before that averaging, 3/4 of Y3 has 1 S at 2.71 Å and 1/4 has 1 S at 2.69 Å."]}}